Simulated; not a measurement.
{"formula": "Ru2MnGe", "space_group": "Fm-3m", "property": "relaxed structure and ground state", "method": {"name": "PBEsol", "program": "dft", "in_general": "The crystal is relaxed with density functional theory in a plane-wave PAW code, using PBEsol, a GGA functional, with spin. DFT starts from a learned potential's guess (PET-MAD or PET-OMat) where that lies near the starting structure, and from the starting structure too where the guess goes far. A few collinear magnetic orders are tried wherever a moment survives, and the relaxation keeps the starting symmetry unless such an order lowers it. All this is at 0 K, for perfectly ordered crystals, without zero-point energy, spin–orbit coupling, a Hubbard U or long-range dispersion forces."}, "caution": "Some of these results are doubtful; see the notes after them.", "values": {"volume_Å3_per_atom": 13.02, "density_g_per_cm3": 10.51, "formation_energy_eV_per_atom": -0.235, "band_gap_eV": 0.0, "magnetic_order": "antiferromagnetic", "net_spin_moment_μB_per_formula_unit": 0.0, "largest_atomic_spin_moment_μB": 2.93}, "structure": {"cell": {"a": 5.928}, "sites": [["Ru", "8c", 0.25, 0.25, 0.25], ["Mn", "4a", 0, 0, 0], ["Ge", "4b", 0.5, 0.5, 0.5]], "relaxed_in": "PBEsol", "starting_structure": "a calculated one from the Materials Cloud three-dimensional crystals database, as copied in the data set Massive Atomic Diversity", "before_relaxation": {"space_group": "Fm-3m", "cell": {"a": 5.924}, "sites": [["Ru", "8c", 0.25, 0.25, 0.25], ["Mn", "4a", 0, 0, 0], ["Ge", "4b", 0.5, 0.5, 0.5]]}}, "notes_on_the_results": {"notes": ["Relaxed Ru₂MnGe: space group Fm-3m, 4 atoms in the primitive cell, 13.02 Å³ per atom, 10.51 g/cm³", "Neighbours: Ru has 4 Mn at 2.57 Å, 4 Ge at 2.57 Å and 6 Ru at 2.96 Å. Mn has 8 Ru at 2.57 Å and 6 Ge at 2.96 Å. Ge has 8 Ru at 2.57 Å and 6 Mn at 2.96 Å.", "Formation energy: −0.235 eV per atom, from hcp Ru (space group P6_3/mmc), α-Mn (space group I-43m, taken as ferrimagnetic, unlike the real metal) and Ge (space group Fd-3m).", "Magnetism: antiferromagnetic, with no net moment. Spins are opposed in half of the Mn–Mn pairs at 4.19 Å and in all at 5.93 Å. The spins form alternating (111) layers, 3.4 Å apart. The moments within atomic spheres, whose radii are about 0.4 of each atom's shortest bond and so grow with it, are Ru ±0.08, Mn ±2.93 μB.", "This is the lowest state found from five collinear starts. On the structure relaxed from parallel spins, rougher runs with fewer k-points give the states these energies in meV per Mn, by the share of Mn–Mn pairs that are opposed: this order (half at 4.19 Å and all at 5.93 Å), −28; parallel, 0; 2/3 at 4.19 Å and none at 5.93 Å, +54; 2/3 at 4.19 Å and 1/3 at 5.93 Å, +72. With each relaxed and with the full k-points, this state lies 29 meV per Mn below parallel spins. The list leaves out the state without moments, which lies at +1026.", "This order shifts atoms by up to 0.01 Å, which is averaged out in the structure above.", "Band gap (PBEsol): none, so it is a metal. The density of states at the Fermi level, averaged over about 0.1 eV, is 0.63 per eV per atom."]}, "run_times": {"this_calculation": ["PBEsol single point, 9 runs: from 3 s (4 atoms, 6×6×6 k-mesh, spin-polarised) to 15 s (16 atoms, 216 k-points, spin-polarised, light settings) on 4 vCPUs (AMD EPYC), summing to 59 s.", "PBEsol relaxation, 2 runs (4 atoms, spin-polarised): 7 s (9×9×9 k-mesh, 5 steps) and 13 s (16×16×16 k-mesh, 4 steps) on 4 vCPUs (AMD EPYC).", "PBEsol relaxation (8 atoms, 392 k-points, spin-polarised, 4 steps): 10 s on 16 vCPUs (AMD EPYC).", "PBEsol single point with band energies (8 atoms, 864 k-points, bands at 213 k-points, spin-polarised): 17 s on 16 vCPUs (AMD EPYC).", "Together these used 12 vCPU-minutes."]}}